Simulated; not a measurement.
{"formula": "Ta4AlC3", "space_group": "P6_3/mmc", "property": "the elastic constants, and the bulk, shear and Young's moduli", "method": {"name": "small strains, starting from the crystal as relaxed in PBEsol", "program": "our DFT code", "run_in": "PBEsol", "as_run": ["Our DFT code strained the relaxed crystal, in PBEsol."], "in_general": "The cell is strained slightly along each independent direction, its atoms are relaxed, and the elastic constants are read from the stresses, in the ground state's own method and magnetic order. The moduli are Hill's means for a dense polycrystal at 0 K. They say how a perfect crystal gives at first, and nothing of when it yields or breaks. Our DFT code, VASP or ABINIT gives the forces and stresses, and our own scripts fit the constants to them. Outside our DFT code they also relax the atoms, and they correct VASP's stress for its cutoff.", "caveats": ["Two forms have this group. This is β, with some Ta in trigonal prisms of C, and α is calculated apart."]}, "notes": ["Our DFT code strained the relaxed crystal, in PBEsol."], "structure": {"cell": {"a": 3.077, "c": 24.485}, "sites": [["Ta", "4f", "1/3", "2/3", 0.0546], ["Ta", "4f", "1/3", "2/3", 0.659], ["Al", "2c", "1/3", "2/3", 0.25], ["C", "2a", 0, 0, 0], ["C", "4e", 0, 0, 0.1101]], "relaxed_in": "PBEsol", "starting_structure": "a calculated one from the Materials Project"}, "values": {"bulk_modulus_in_GPa": 251, "shear_modulus_in_GPa": 158, "Young's_modulus_in_GPa": 392}, "notes_on_the_results": {"notes": ["Elastic constants in GPa (atoms relaxed under strains of about 2%, x along a and y in the plane of a and b): C₁₁ = 477, C₁₂ = 137, C₁₃ = 150, C₃₃ = 436, C₄₄ = 152.", "A polycrystal, by Hill's mean: bulk modulus 251 GPa, shear modulus 158 GPa, Young's modulus 392 GPa, Poisson's ratio 0.24."]}, "run_times": {"this_calculation": ["Our DFT code, PBEsol relaxation in a fixed cell for the elastic constants, 4 runs (16 atoms, 1,452 k-points): from 17 s (6 steps) to 69 s (5 steps) on 16 vCPUs, summing to 2.8 min."]}}